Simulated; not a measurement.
{"material": "amorphous Ge₁O₁.₇₁N₀.₁₉ on GaN", "family": "amorphous insulators on GaN and silicon carbide", "design": {"channel": "GaN", "host": "Ge", "guest": null, "share": 0.5, "nitrogen": 0.1}, "what": "one periodic stack of amorphous Ge₁O₁.₇₁N₀.₁₉ and GaN(0001), with two interfaces", "formula": "Ga120Ge42H18N128O81", "method": "Quenched from the melt with the learned potential PET-MAD, and partly relaxed in r²SCAN with the channel's inner planes held. The barriers use this stack's line-up, HSE06 edges for the channel, and dielectric-dependent PBE0 edges for the vibrating glass. The channel is two mirrored halves, whose backs are capped with hydrogen and face each other across a gap.", "check_against_measurements": {"summary": "Barriers for holes were compared with 18 photoemission values from three groups, mostly of simple oxides on GaN. A change of insulator within one group's values was 0.63 eV off, against 1.03 eV for predicting no change, but among the metal oxides alone it was hardly better than predicting no change. Barriers for electrons failed the same check (1.6 eV off, no better than no change), and oxynitrides, the interface's own dipole and the other properties are unchecked.", "properties": {"barrier for holes": {"bar": "missed, with an error in a change of 0.63 eV, where 0.5 was allowed and predicting no change gives 1.03", "least_change_taken_as_resolved": "0.65 eV"}}, "failed": {"barrier for electrons": "an error in a change of 1.63 eV, against a bar of 0.50 and 1.60 for predicting no change"}}, "known_limit": "Against 12 measured cases on GaN and SiC, ten of this method's conduction edges were within about 0.8 eV, as often high as low. MgO's was about 3 eV too low, and that of an oxide of Al and Ti 1.5 eV too high. So a change in the barrier for electrons between insulators was no better than predicting none.", "caveats": ["By our own rule, a cell is partly crystallised if its cations' strongest Bragg peak is over half a perfect crystal's. Glassy ones have 0.15 to 0.4 of it, and some lie between.", "The hybrid's gaps of these glasses can miss those of real films by about 2 eV either way. Silica's is 9.9 eV against a measured 8.9 (Afanas'ev and Stesmans, 2000), and MgO's barriers on GaN are 2.3 eV for holes and 0.1 for electrons, against a measured 1.2 and 2.8 (Supardan and colleagues, 2019)."], "quench_ps": 13.8, "partly_crystallised": false, "strongest_bragg_peak_of_the_cations": 0.267, "barriers_ev": {"electrons": 0.774, "holes": 1.912}, "r2scan_gap_at_one_k_point_ev": 1.304, "largest_force_left_ev_angstrom": 0.079, "structure_from_learned_potential": {"lattice_angstrom": [[9.567, 5.524, 0.0], [-9.567, 5.524, 0.0], [0.0, 0.0, 49.599]], "sites_fractional": [["Ga", 0.0023, 0.5034, 0.5666], ["Ga", 0.1689, 0.8379, 0.5649], ["Ga", 0.9976, 0.9932, 0.5649], ["Ga", 0.1733, 0.3336, 0.5678], ["Ga", 0.3288, 0.665, 0.5658], ["Ga", 0.3386, 0.1673, 0.5675], ["Ga", 0.5011, 0.5073, 0.5651], ["Ga", 0.6671, 0.8365, 0.5642], ["Ga", 0.4998, 0.001, 0.5664], ["Ga", 0.6668, 0.3351, 0.5654], ["Ga", 0.8351, 0.6692, 0.5632], ["Ga", 0.8373, 0.1692, 0.5673], ["N", 0.1649, 0.6687, 0.5525], ["N", 0.3383, 0.005, 0.5523], ["N", 0.1686, 0.1626, 0.5542], ["N", 0.3322, 0.501, 0.5522], ["N", 0.497, 0.8328, 0.5533], ["N", 0.501, 0.3363, 0.5538], ["N", 0.6687, 0.6696, 0.5517], ["N", 0.836, 0.0051, 0.5523], ["N", 0.6701, 0.1703, 0.5538], ["N", 0.8319, 0.4988, 0.5528], ["N", 0.0018, 0.8299, 0.5506], ["N", 0.006, 0.3366, 0.5545], ["Ga", 0.1662, 0.6669, 0.5135], ["Ga", 0.3342, 0.0011, 0.5134], ["Ga", 0.1673, 0.1662, 0.5143], ["Ga", 0.3325, 0.4999, 0.5135], ["Ga", 0.4989, 0.833, 0.5137], ["Ga", 0.4997, 0.3333, 0.5138], ["Ga", 0.6668, 0.667, 0.5129], ["Ga", 0.8341, 0.0013, 0.5133], ["Ga", 0.6675, 0.1669, 0.5139], ["Ga", 0.8334, 0.4996, 0.5133], ["Ga", 0.0008, 0.833, 0.5124], ["Ga", 0.0014, 0.3338, 0.5145], ["N", 0.0, 0.5, 0.5004], ["N", 0.1667, 0.8333, 0.5004], ["N", 0.0, 0.0, 0.5004], ["N", 0.1667, 0.3333, 0.5004], ["N", 0.3333, 0.6667, 0.5004], ["N", 0.3333, 0.1667, 0.5004], ["N", 0.5, 0.5, 0.5004], ["N", 0.6667, 0.8333, 0.5004], ["N", 0.5, 0.0, 0.5004], ["N", 0.6667, 0.3333, 0.5004], ["N", 0.8333, 0.6667, 0.5004], ["N", 0.8333, 0.1667, 0.5004], ["Ga", 0.0, 0.5, 0.461], ["Ga", 0.1667, 0.8333, 0.461], ["Ga", 0.0, 0.0, 0.461], ["Ga", 0.1667, 0.3333, 0.461], ["Ga", 0.3333, 0.6667, 0.461], ["Ga", 0.3333, 0.1667, 0.461], ["Ga", 0.5, 0.5, 0.461], ["Ga", 0.6667, 0.8333, 0.461], ["Ga", 0.5, 0.0, 0.461], ["Ga", 0.6667, 0.3333, 0.461], ["Ga", 0.8333, 0.6667, 0.461], ["Ga", 0.8333, 0.1667, 0.461], ["N", 0.1667, 0.6667, 0.4481], ["N", 0.3333, 1.0, 0.4481], ["N", 0.1667, 0.1667, 0.4481], ["N", 0.3333, 0.5, 0.4481], ["N", 0.5, 0.8333, 0.4481], ["N", 0.5, 0.3333, 0.4481], ["N", 0.6667, 0.6667, 0.4481], ["N", 0.8333, 1.0, 0.4481], ["N", 0.6667, 0.1667, 0.4481], ["N", 0.8333, 0.5, 0.4481], ["N", 0.0, 0.8333, 0.4481], ["N", 1.0, 0.3333, 0.4481], ["Ga", 0.1667, 0.6667, 0.4086], ["Ga", 0.3333, 1.0, 0.4086], ["Ga", 0.1667, 0.1667, 0.4086], ["Ga", 0.3333, 0.5, 0.4086], ["Ga", 0.5, 0.8333, 0.4086], ["Ga", 0.5, 0.3333, 0.4086], ["Ga", 0.6667, 0.6667, 0.4086], ["Ga", 0.8333, 1.0, 0.4086], ["Ga", 0.6667, 0.1667, 0.4086], ["Ga", 0.8333, 0.5, 0.4086], ["Ga", 0.0, 0.8333, 0.4086], ["Ga", 1.0, 0.3333, 0.4086], ["N", 0.0, 0.5, 0.3957], ["N", 0.1667, 0.8333, 0.3957], ["N", 0.0, 0.0, 0.3957], ["N", 0.1667, 0.3333, 0.3957], ["N", 0.3333, 0.6667, 0.3957], ["N", 0.3333, 0.1667, 0.3957], ["N", 0.5, 0.5, 0.3957], ["N", 0.6667, 0.8333, 0.3957], ["N", 0.5, 0.0, 0.3957], ["N", 0.6667, 0.3333, 0.3957], ["N", 0.8333, 0.6667, 0.3957], ["N", 0.8333, 0.1667, 0.3957], ["Ga", 0.0, 0.5, 0.3562], ["Ga", 0.1667, 0.8333, 0.3562], ["Ga", 0.0, 0.0, 0.3562], ["Ga", 0.1667, 0.3333, 0.3562], ["Ga", 0.3333, 0.6667, 0.3562], ["Ga", 0.3333, 0.1667, 0.3562], ["Ga", 0.5, 0.5, 0.3562], ["Ga", 0.6667, 0.8333, 0.3562], ["Ga", 0.5, 0.0, 0.3562], ["Ga", 0.6667, 0.3333, 0.3562], ["Ga", 0.8333, 0.6667, 0.3562], ["Ga", 0.8333, 0.1667, 0.3562], ["N", 0.1667, 0.6667, 0.3433], ["N", 0.3333, 1.0, 0.3433], ["N", 0.1667, 0.1667, 0.3433], ["N", 0.3333, 0.5, 0.3433], ["N", 0.5, 0.8333, 0.3433], ["N", 0.5, 0.3333, 0.3433], ["N", 0.6667, 0.6667, 0.3433], ["N", 0.8333, 1.0, 0.3433], ["N", 0.6667, 0.1667, 0.3433], ["N", 0.8333, 0.5, 0.3433], ["N", 0.0, 0.8333, 0.3433], ["N", 1.0, 0.3333, 0.3433], ["H", 0.3333, 1.0, 0.3228], ["H", 0.1667, 0.1667, 0.3228], ["H", 0.3333, 0.5, 0.3228], ["H", 0.5, 0.8333, 0.3228], ["H", 0.6667, 0.6667, 0.3228], ["H", 0.6667, 0.1667, 0.3228], ["H", 0.8333, 0.5, 0.3228], ["H", 0.0, 0.8333, 0.3228], ["H", 1.0, 0.3333, 0.3228], ["Ga", 0.0062, 0.5059, 0.0002], ["Ga", 0.1721, 0.8383, 0.0002], ["Ga", 0.001, 0.0001, 0.0005], ["Ga", 0.1676, 0.3333, 0.9995], ["Ga", 0.3329, 0.6684, 0.9979], ["Ga", 0.3361, 0.169, 0.9999], ["Ga", 0.5019, 0.5, 0.999], ["Ga", 0.6674, 0.834, 0.0007], ["Ga", 0.5053, 0.0068, 0.0009], ["Ga", 0.6719, 0.3372, 0.0017], ["Ga", 0.8352, 0.6668, 0.0019], ["Ga", 0.841, 0.1703, 0.0016], ["N", 0.1715, 0.6721, 0.0132], ["N", 0.3374, 0.0043, 0.0134], ["N", 0.1673, 0.1664, 0.013], ["N", 0.3357, 0.5023, 0.0116], ["N", 0.5002, 0.8346, 0.0118], ["N", 0.5037, 0.3344, 0.0128], ["N", 0.6675, 0.6654, 0.0131], ["N", 0.835, 0.0006, 0.0135], ["N", 0.6736, 0.1723, 0.0141], ["N", 0.8372, 0.5029, 0.0134], ["N", 0.0022, 0.8327, 0.0132], ["N", 0.0053, 0.3393, 0.0133], ["Ga", 0.168, 0.6677, 0.0521], ["Ga", 0.3338, 0.0008, 0.0524], ["Ga", 0.1667, 0.1667, 0.0522], ["Ga", 0.3336, 0.5006, 0.0515], ["Ga", 0.4993, 0.8329, 0.0517], ["Ga", 0.5001, 0.3334, 0.0522], ["Ga", 0.6663, 0.666, 0.0524], ["Ga", 0.8336, 1.0, 0.0526], ["Ga", 0.6676, 0.1673, 0.0529], ["Ga", 0.8342, 0.5003, 0.0528], ["Ga", 0.0008, 0.8334, 0.0525], ["Ga", 0.0012, 0.3344, 0.0524], ["N", 0.0, 0.5, 0.0653], ["N", 0.1667, 0.8333, 0.0653], ["N", 0.0, 0.0, 0.0653], ["N", 0.1667, 0.3333, 0.0653], ["N", 0.3333, 0.6667, 0.0653], ["N", 0.3333, 0.1667, 0.0653], ["N", 0.5, 0.5, 0.0653], ["N", 0.6667, 0.8333, 0.0653], ["N", 0.5, 0.0, 0.0653], ["N", 0.6667, 0.3333, 0.0653], ["N", 0.8333, 0.6667, 0.0653], ["N", 0.8333, 0.1667, 0.0653], ["Ga", 0.0, 0.5, 0.1047], ["Ga", 0.1667, 0.8333, 0.1047], ["Ga", 0.0, 0.0, 0.1047], ["Ga", 0.1667, 0.3333, 0.1047], ["Ga", 0.3333, 0.6667, 0.1047], ["Ga", 0.3333, 0.1667, 0.1047], ["Ga", 0.5, 0.5, 0.1047], ["Ga", 0.6667, 0.8333, 0.1047], ["Ga", 0.5, 0.0, 0.1047], ["Ga", 0.6667, 0.3333, 0.1047], ["Ga", 0.8333, 0.6667, 0.1047], ["Ga", 0.8333, 0.1667, 0.1047], ["N", 0.1667, 0.6667, 0.1176], ["N", 0.3333, 1.0, 0.1176], ["N", 0.1667, 0.1667, 0.1176], ["N", 0.3333, 0.5, 0.1176], ["N", 0.5, 0.8333, 0.1176], ["N", 0.5, 0.3333, 0.1176], ["N", 0.6667, 0.6667, 0.1176], ["N", 0.8333, 1.0, 0.1176], ["N", 0.6667, 0.1667, 0.1176], ["N", 0.8333, 0.5, 0.1176], ["N", 0.0, 0.8333, 0.1176], ["N", 1.0, 0.3333, 0.1176], ["Ga", 0.1667, 0.6667, 0.1571], ["Ga", 0.3333, 1.0, 0.1571], ["Ga", 0.1667, 0.1667, 0.1571], ["Ga", 0.3333, 0.5, 0.1571], ["Ga", 0.5, 0.8333, 0.1571], ["Ga", 0.5, 0.3333, 0.1571], ["Ga", 0.6667, 0.6667, 0.1571], ["Ga", 0.8333, 1.0, 0.1571], ["Ga", 0.6667, 0.1667, 0.1571], ["Ga", 0.8333, 0.5, 0.1571], ["Ga", 0.0, 0.8333, 0.1571], ["Ga", 1.0, 0.3333, 0.1571], ["N", 0.0, 0.5, 0.17], ["N", 0.1667, 0.8333, 0.17], ["N", 0.0, 0.0, 0.17], ["N", 0.1667, 0.3333, 0.17], ["N", 0.3333, 0.6667, 0.17], ["N", 0.3333, 0.1667, 0.17], ["N", 0.5, 0.5, 0.17], ["N", 0.6667, 0.8333, 0.17], ["N", 0.5, 0.0, 0.17], ["N", 0.6667, 0.3333, 0.17], ["N", 0.8333, 0.6667, 0.17], ["N", 0.8333, 0.1667, 0.17], ["Ga", 0.0, 0.5, 0.2095], ["Ga", 0.1667, 0.8333, 0.2095], ["Ga", 0.0, 0.0, 0.2095], ["Ga", 0.1667, 0.3333, 0.2095], ["Ga", 0.3333, 0.6667, 0.2095], ["Ga", 0.3333, 0.1667, 0.2095], ["Ga", 0.5, 0.5, 0.2095], ["Ga", 0.6667, 0.8333, 0.2095], ["Ga", 0.5, 0.0, 0.2095], ["Ga", 0.6667, 0.3333, 0.2095], ["Ga", 0.8333, 0.6667, 0.2095], ["Ga", 0.8333, 0.1667, 0.2095], ["N", 0.1667, 0.6667, 0.2224], ["N", 0.3333, 1.0, 0.2224], ["N", 0.1667, 0.1667, 0.2224], ["N", 0.3333, 0.5, 0.2224], ["N", 0.5, 0.8333, 0.2224], ["N", 0.5, 0.3333, 0.2224], ["N", 0.6667, 0.6667, 0.2224], ["N", 0.8333, 1.0, 0.2224], ["N", 0.6667, 0.1667, 0.2224], ["N", 0.8333, 0.5, 0.2224], ["N", 0.0, 0.8333, 0.2224], ["N", 1.0, 0.3333, 0.2224], ["H", 0.3333, 1.0, 0.2429], ["H", 0.1667, 0.1667, 0.2429], ["H", 0.3333, 0.5, 0.2429], ["H", 0.5, 0.8333, 0.2429], ["H", 0.6667, 0.6667, 0.2429], ["H", 0.6667, 0.1667, 0.2429], ["H", 0.8333, 0.5, 0.2429], ["H", 0.0, 0.8333, 0.2429], ["H", 1.0, 0.3333, 0.2429], ["O", 0.5013, 0.8237, 0.7388], ["O", 0.0453, 0.2368, 0.7173], ["O", 0.952, 0.9181, 0.8733], ["Ge", 0.3561, 0.4527, 0.7978], ["Ge", 0.1445, 0.3198, 0.9291], ["Ge", 0.0502, 0.3776, 0.8028], ["Ge", 0.3657, 0.6657, 0.7507], ["O", 0.1951, 0.8659, 0.9632], ["O", 0.4168, 0.5609, 0.7691], ["O", 0.8229, 0.4664, 0.7525], ["Ge", 0.6303, 0.8305, 0.656], ["Ge", 0.5394, 0.1821, 0.9062], ["O", 0.6904, 0.8791, 0.868], ["Ge", 0.5368, 0.5449, 0.8689], ["O", 0.8825, 0.9771, 0.6374], ["O", 0.2104, 0.3139, 0.6032], ["O", 0.5763, 0.4692, 0.732], ["Ge", 0.5134, 0.2718, 0.6283], ["Ge", 0.3603, 0.1546, 0.7905], ["N", 0.9732, 0.9727, 0.6892], ["O", 0.2805, 0.2907, 0.7418], ["O", 0.3858, 0.0202, 0.9192], ["O", 0.1898, 0.1027, 0.6422], ["N", 0.333, 0.1763, 0.9616], ["O", 0.5148, 0.5275, 0.8159], ["Ge", 0.6154, 0.9312, 0.7139], ["O", 0.8428, 0.8652, 0.9172], ["O", 0.9588, 0.6605, 0.8606], ["O", 0.6854, 0.1767, 0.9174], ["N", 0.1884, 0.8027, 0.8194], ["O", 0.6032, 0.8058, 0.6906], ["O", 0.2623, 0.9912, 0.7751], ["Ge", 0.9713, 0.8285, 0.7094], ["O", 0.3504, 0.9667, 0.6477], ["Ge", 0.0082, 0.0094, 0.9045], ["Ge", 0.8386, 0.5231, 0.6182], ["O", 0.9782, 0.958, 0.964], ["O", 0.8246, 0.6572, 0.9607], ["O", 0.123, 0.4601, 0.9197], ["O", 0.1659, 0.6443, 0.6566], ["N", 0.4074, 0.1156, 0.8241], ["O", 0.2542, 0.5385, 0.7268], ["Ge", 0.5099, 0.8038, 0.8652], ["Ge", 0.6952, 0.1767, 0.9524], ["O", 0.9943, 0.2075, 0.6566], ["Ge", 0.7433, 0.4977, 0.7245], ["N", 0.0111, 0.545, 0.963], ["O", 0.7013, 0.7292, 0.6451], ["O", 0.7188, 0.3549, 0.962], ["Ge", 0.8584, 0.5198, 0.9463], ["Ge", 0.164, 0.6055, 0.9415], ["Ge", 0.2505, 0.0145, 0.9444], ["O", 0.2994, 0.2708, 0.7985], ["O", 0.2716, 0.6294, 0.601], ["O", 0.7247, 0.366, 0.7015], ["O", 0.9769, 0.9223, 0.5988], ["O", 0.5335, 0.0576, 0.9652], ["N", 0.9915, 0.5152, 0.806], ["O", 0.4544, 0.791, 0.6426], ["O", 0.2091, 0.8688, 0.6006], ["Ge", 0.5051, 0.9776, 0.6351], ["Ge", 0.3395, 0.9353, 0.8374], ["O", 0.647, 0.635, 0.897], ["O", 0.2694, 0.9188, 0.8699], ["Ge", 0.681, 0.5493, 0.8189], ["O", 0.5782, 0.2097, 0.655], ["O", 0.0705, 0.7558, 0.6962], ["O", 0.5094, 0.4817, 0.9625], ["Ge", 0.3106, 0.8596, 0.8989], ["O", 0.7822, 0.0225, 0.7278], ["Ge", 0.0229, 0.6056, 0.8884], ["O", 0.8113, 0.6537, 0.6023], ["Ge", 0.7746, 0.7896, 0.8792], ["Ge", 0.065, 0.6326, 0.8352], ["Ge", 0.9157, 0.5723, 0.7796], ["O", 0.6866, 0.8443, 0.6004], ["O", 0.3128, 0.6629, 0.9608], ["O", 0.5371, 0.3251, 0.9193], ["O", 0.5681, 0.0532, 0.7025], ["O", 0.1423, 0.3042, 0.9636], ["O", 0.147, 0.9948, 0.916], ["Ge", 0.8459, 0.1204, 0.6343], ["Ge", 0.9502, 0.0545, 0.7196], ["O", 0.0843, 0.3625, 0.768], ["Ge", 0.3579, 0.4224, 0.6223], ["O", 0.0433, 0.7286, 0.7648], ["O", 0.8095, 0.6329, 0.7956], ["O", 0.8136, 0.6699, 0.7136], ["O", 0.4678, 0.883, 0.8394], ["Ge", 0.2118, 0.9648, 0.6281], ["O", 0.9371, 0.2323, 0.8189], ["N", 0.1567, 0.7181, 0.9138], ["O", 0.8708, 0.5196, 0.9108], ["O", 0.5499, 0.1746, 0.8716], ["O", 0.3151, 0.5075, 0.6473], ["O", 0.6735, 0.8111, 0.9641], ["O", 0.4581, 0.3655, 0.8642], ["O", 0.4289, 0.2032, 0.7066], ["O", 0.7049, 0.6461, 0.8497], ["Ge", 0.0358, 0.0688, 0.6582], ["O", 0.9876, 0.9352, 0.7383], ["O", 0.0523, 0.8333, 0.6444], ["O", 0.1167, 0.5641, 0.8633], ["O", 0.3841, 0.1596, 0.605], ["O", 0.6732, 0.3677, 0.6079], ["O", 0.541, 0.0284, 0.6023], ["O", 0.455, 0.8382, 0.8961], ["Ge", 0.822, 0.8208, 0.9517], ["O", 0.445, 0.3622, 0.6443], ["Ge", 0.814, 0.8172, 0.6155], ["Ge", 0.4191, 0.3374, 0.9422], ["Ge", 0.5761, 0.2082, 0.6917], ["O", 0.9718, 0.5131, 0.603], ["O", 0.4862, 0.243, 0.7654], ["Ge", 0.516, 0.2635, 0.846], ["Ge", 0.1701, 0.3635, 0.7387], ["O", 0.2295, 0.4709, 0.8149], ["O", 0.6626, 0.3869, 0.8279], ["O", 0.4983, 0.5265, 0.6013], ["O", 0.4333, 0.6198, 0.8628], ["O", 0.8625, 0.199, 0.604], ["O", 0.021, 0.1691, 0.9108], ["O", 0.3105, 0.3538, 0.9183], ["Ge", 0.4386, 0.2994, 0.7358], ["Ge", 0.2009, 0.815, 0.7824], ["N", 0.6743, 0.0158, 0.6504], ["Ge", 0.0428, 0.6942, 0.6625], ["Ge", 0.2857, 0.6374, 0.6352], ["O", 0.2939, 0.732, 0.7736], ["O", 0.8371, 0.1723, 0.9645], ["O", 0.8734, 0.554, 0.6527]]}, "structure_after_r2scan": {"lattice_angstrom": [[9.567, 5.524, 0.0], [-9.567, 5.524, 0.0], [0.0, 0.0, 49.599]], "sites_fractional": [["Ga", 0.0021, 0.5025, 0.5667], ["Ga", 0.1679, 0.8367, 0.5648], ["Ga", 0.9969, 0.9923, 0.5651], ["Ga", 0.1727, 0.3325, 0.5678], ["Ga", 0.327, 0.6631, 0.5657], ["Ga", 0.3369, 0.1657, 0.5671], ["Ga", 0.4997, 0.5054, 0.5651], ["Ga", 0.6665, 0.8352, 0.5642], ["Ga", 0.4996, 0.0004, 0.5666], ["Ga", 0.6657, 0.3336, 0.5652], ["Ga", 0.8341, 0.6677, 0.5632], ["Ga", 0.837, 0.168, 0.5675], ["N", 0.1639, 0.6679, 0.5524], ["N", 0.3376, 0.0034, 0.5523], ["N", 0.1674, 0.1617, 0.5541], ["N", 0.3315, 0.4999, 0.5522], ["N", 0.4962, 0.8318, 0.5537], ["N", 0.5003, 0.335, 0.5537], ["N", 0.6678, 0.6682, 0.5518], ["N", 0.8354, 0.004, 0.5525], ["N", 0.6699, 0.169, 0.5539], ["N", 0.8313, 0.4979, 0.5529], ["N", 0.0006, 0.8291, 0.5508], ["N", 0.0052, 0.3356, 0.5547], ["Ga", 0.166, 0.6668, 0.5135], ["Ga", 0.3341, 0.0008, 0.5134], ["Ga", 0.167, 0.1662, 0.5142], ["Ga", 0.3324, 0.4997, 0.5134], ["Ga", 0.4987, 0.8329, 0.5138], ["Ga", 0.4996, 0.3332, 0.5137], ["Ga", 0.6666, 0.6668, 0.5129], ["Ga", 0.8342, 0.0014, 0.5134], ["Ga", 0.6675, 0.1668, 0.514], ["Ga", 0.8334, 0.4996, 0.5133], ["Ga", 0.0006, 0.833, 0.5124], ["Ga", 0.0013, 0.3337, 0.5146], ["N", 0.0, 0.5, 0.5004], ["N", 0.1667, 0.8333, 0.5004], ["N", 0.0, 0.0, 0.5004], ["N", 0.1667, 0.3333, 0.5004], ["N", 0.3333, 0.6667, 0.5004], ["N", 0.3333, 0.1667, 0.5004], ["N", 0.5, 0.5, 0.5004], ["N", 0.6667, 0.8333, 0.5004], ["N", 0.5, 0.0, 0.5004], ["N", 0.6667, 0.3333, 0.5004], ["N", 0.8333, 0.6667, 0.5004], ["N", 0.8333, 0.1667, 0.5004], ["Ga", 0.0, 0.5, 0.461], ["Ga", 0.1667, 0.8333, 0.461], ["Ga", 0.0, 0.0, 0.461], ["Ga", 0.1667, 0.3333, 0.461], ["Ga", 0.3333, 0.6667, 0.461], ["Ga", 0.3333, 0.1667, 0.461], ["Ga", 0.5, 0.5, 0.461], ["Ga", 0.6667, 0.8333, 0.461], ["Ga", 0.5, 0.0, 0.461], ["Ga", 0.6667, 0.3333, 0.461], ["Ga", 0.8333, 0.6667, 0.461], ["Ga", 0.8333, 0.1667, 0.461], ["N", 0.1667, 0.6667, 0.4481], ["N", 0.3333, 1.0, 0.4481], ["N", 0.1667, 0.1667, 0.4481], ["N", 0.3333, 0.5, 0.4481], ["N", 0.5, 0.8333, 0.4481], ["N", 0.5, 0.3333, 0.4481], ["N", 0.6667, 0.6667, 0.4481], ["N", 0.8333, 1.0, 0.4481], ["N", 0.6667, 0.1667, 0.4481], ["N", 0.8333, 0.5, 0.4481], ["N", 0.0, 0.8333, 0.4481], ["N", 1.0, 0.3333, 0.4481], ["Ga", 0.1667, 0.6667, 0.4086], ["Ga", 0.3333, 1.0, 0.4086], ["Ga", 0.1667, 0.1667, 0.4086], ["Ga", 0.3333, 0.5, 0.4086], ["Ga", 0.5, 0.8333, 0.4086], ["Ga", 0.5, 0.3333, 0.4086], ["Ga", 0.6667, 0.6667, 0.4086], ["Ga", 0.8333, 1.0, 0.4086], ["Ga", 0.6667, 0.1667, 0.4086], ["Ga", 0.8333, 0.5, 0.4086], ["Ga", 0.0, 0.8333, 0.4086], ["Ga", 1.0, 0.3333, 0.4086], ["N", 0.0, 0.5, 0.3957], ["N", 0.1667, 0.8333, 0.3957], ["N", 0.0, 0.0, 0.3957], ["N", 0.1667, 0.3333, 0.3957], ["N", 0.3333, 0.6667, 0.3957], ["N", 0.3333, 0.1667, 0.3957], ["N", 0.5, 0.5, 0.3957], ["N", 0.6667, 0.8333, 0.3957], ["N", 0.5, 0.0, 0.3957], ["N", 0.6667, 0.3333, 0.3957], ["N", 0.8333, 0.6667, 0.3957], ["N", 0.8333, 0.1667, 0.3957], ["Ga", 0.0, 0.5, 0.3562], ["Ga", 0.1667, 0.8333, 0.3562], ["Ga", 0.0, 0.0, 0.3562], ["Ga", 0.1667, 0.3333, 0.3562], ["Ga", 0.3333, 0.6667, 0.3562], ["Ga", 0.3333, 0.1667, 0.3562], ["Ga", 0.5, 0.5, 0.3562], ["Ga", 0.6667, 0.8333, 0.3562], ["Ga", 0.5, 0.0, 0.3562], ["Ga", 0.6667, 0.3333, 0.3562], ["Ga", 0.8333, 0.6667, 0.3562], ["Ga", 0.8333, 0.1667, 0.3562], ["N", 0.1667, 0.6667, 0.3433], ["N", 0.3333, 1.0, 0.3433], ["N", 0.1667, 0.1667, 0.3433], ["N", 0.3333, 0.5, 0.3433], ["N", 0.5, 0.8333, 0.3433], ["N", 0.5, 0.3333, 0.3433], ["N", 0.6667, 0.6667, 0.3433], ["N", 0.8333, 1.0, 0.3433], ["N", 0.6667, 0.1667, 0.3433], ["N", 0.8333, 0.5, 0.3433], ["N", 0.0, 0.8333, 0.3433], ["N", 1.0, 0.3333, 0.3433], ["H", 0.3333, 1.0, 0.3228], ["H", 0.1667, 0.1667, 0.3228], ["H", 0.3333, 0.5, 0.3228], ["H", 0.5, 0.8333, 0.3228], ["H", 0.6667, 0.6667, 0.3228], ["H", 0.6667, 0.1667, 0.3228], ["H", 0.8333, 0.5, 0.3228], ["H", 0.0, 0.8333, 0.3228], ["H", 1.0, 0.3333, 0.3228], ["Ga", 0.0023, 0.5037, 0.0], ["Ga", 0.1681, 0.8357, 0.9998], ["Ga", 0.9978, 0.998, 0.0002], ["Ga", 0.1633, 0.3301, 0.9992], ["Ga", 0.3284, 0.665, 0.9974], ["Ga", 0.3317, 0.1658, 0.9994], ["Ga", 0.498, 0.4974, 0.9986], ["Ga", 0.6639, 0.8319, 0.0007], ["Ga", 0.5012, 0.0039, 0.0007], ["Ga", 0.6681, 0.3345, 0.0017], ["Ga", 0.832, 0.6649, 0.002], ["Ga", 0.8373, 0.1685, 0.0008], ["N", 0.1683, 0.67, 0.0129], ["N", 0.3338, 0.0017, 0.0132], ["N", 0.1642, 0.1642, 0.0129], ["N", 0.3319, 0.4996, 0.0113], ["N", 0.4962, 0.8319, 0.0116], ["N", 0.4998, 0.3318, 0.0126], ["N", 0.6639, 0.6629, 0.013], ["N", 0.8322, 0.9996, 0.0132], ["N", 0.6702, 0.1698, 0.0138], ["N", 0.8335, 0.5005, 0.0134], ["N", 0.9992, 0.8309, 0.0132], ["N", 0.0014, 0.3369, 0.013], ["Ga", 0.1676, 0.6676, 0.052], ["Ga", 0.3333, 0.0005, 0.0523], ["Ga", 0.1663, 0.1665, 0.0521], ["Ga", 0.3329, 0.5002, 0.0513], ["Ga", 0.4986, 0.8325, 0.0517], ["Ga", 0.4995, 0.333, 0.0521], ["Ga", 0.6657, 0.6656, 0.0524], ["Ga", 0.8335, 0.0001, 0.0524], ["Ga", 0.6673, 0.167, 0.0528], ["Ga", 0.8338, 0.5001, 0.0528], ["Ga", 0.0006, 0.8333, 0.0525], ["Ga", 0.0006, 0.334, 0.0522], ["N", 0.0, 0.5, 0.0653], ["N", 0.1667, 0.8333, 0.0653], ["N", 0.0, 0.0, 0.0653], ["N", 0.1667, 0.3333, 0.0653], ["N", 0.3333, 0.6667, 0.0653], ["N", 0.3333, 0.1667, 0.0653], ["N", 0.5, 0.5, 0.0653], ["N", 0.6667, 0.8333, 0.0653], ["N", 0.5, 0.0, 0.0653], ["N", 0.6667, 0.3333, 0.0653], ["N", 0.8333, 0.6667, 0.0653], ["N", 0.8333, 0.1667, 0.0653], ["Ga", 0.0, 0.5, 0.1047], ["Ga", 0.1667, 0.8333, 0.1047], ["Ga", 0.0, 0.0, 0.1047], ["Ga", 0.1667, 0.3333, 0.1047], ["Ga", 0.3333, 0.6667, 0.1047], ["Ga", 0.3333, 0.1667, 0.1047], ["Ga", 0.5, 0.5, 0.1047], ["Ga", 0.6667, 0.8333, 0.1047], ["Ga", 0.5, 0.0, 0.1047], ["Ga", 0.6667, 0.3333, 0.1047], ["Ga", 0.8333, 0.6667, 0.1047], ["Ga", 0.8333, 0.1667, 0.1047], ["N", 0.1667, 0.6667, 0.1176], ["N", 0.3333, 1.0, 0.1176], ["N", 0.1667, 0.1667, 0.1176], ["N", 0.3333, 0.5, 0.1176], ["N", 0.5, 0.8333, 0.1176], ["N", 0.5, 0.3333, 0.1176], ["N", 0.6667, 0.6667, 0.1176], ["N", 0.8333, 1.0, 0.1176], ["N", 0.6667, 0.1667, 0.1176], ["N", 0.8333, 0.5, 0.1176], ["N", 0.0, 0.8333, 0.1176], ["N", 1.0, 0.3333, 0.1176], ["Ga", 0.1667, 0.6667, 0.1571], ["Ga", 0.3333, 1.0, 0.1571], ["Ga", 0.1667, 0.1667, 0.1571], ["Ga", 0.3333, 0.5, 0.1571], ["Ga", 0.5, 0.8333, 0.1571], ["Ga", 0.5, 0.3333, 0.1571], ["Ga", 0.6667, 0.6667, 0.1571], ["Ga", 0.8333, 1.0, 0.1571], ["Ga", 0.6667, 0.1667, 0.1571], ["Ga", 0.8333, 0.5, 0.1571], ["Ga", 0.0, 0.8333, 0.1571], ["Ga", 1.0, 0.3333, 0.1571], ["N", 0.0, 0.5, 0.17], ["N", 0.1667, 0.8333, 0.17], ["N", 0.0, 0.0, 0.17], ["N", 0.1667, 0.3333, 0.17], ["N", 0.3333, 0.6667, 0.17], ["N", 0.3333, 0.1667, 0.17], ["N", 0.5, 0.5, 0.17], ["N", 0.6667, 0.8333, 0.17], ["N", 0.5, 0.0, 0.17], ["N", 0.6667, 0.3333, 0.17], ["N", 0.8333, 0.6667, 0.17], ["N", 0.8333, 0.1667, 0.17], ["Ga", 0.0, 0.5, 0.2095], ["Ga", 0.1667, 0.8333, 0.2095], ["Ga", 0.0, 0.0, 0.2095], ["Ga", 0.1667, 0.3333, 0.2095], ["Ga", 0.3333, 0.6667, 0.2095], ["Ga", 0.3333, 0.1667, 0.2095], ["Ga", 0.5, 0.5, 0.2095], ["Ga", 0.6667, 0.8333, 0.2095], ["Ga", 0.5, 0.0, 0.2095], ["Ga", 0.6667, 0.3333, 0.2095], ["Ga", 0.8333, 0.6667, 0.2095], ["Ga", 0.8333, 0.1667, 0.2095], ["N", 0.1667, 0.6667, 0.2224], ["N", 0.3333, 1.0, 0.2224], ["N", 0.1667, 0.1667, 0.2224], ["N", 0.3333, 0.5, 0.2224], ["N", 0.5, 0.8333, 0.2224], ["N", 0.5, 0.3333, 0.2224], ["N", 0.6667, 0.6667, 0.2224], ["N", 0.8333, 1.0, 0.2224], ["N", 0.6667, 0.1667, 0.2224], ["N", 0.8333, 0.5, 0.2224], ["N", 0.0, 0.8333, 0.2224], ["N", 1.0, 0.3333, 0.2224], ["H", 0.3333, 1.0, 0.2429], ["H", 0.1667, 0.1667, 0.2429], ["H", 0.3333, 0.5, 0.2429], ["H", 0.5, 0.8333, 0.2429], ["H", 0.6667, 0.6667, 0.2429], ["H", 0.6667, 0.1667, 0.2429], ["H", 0.8333, 0.5, 0.2429], ["H", 0.0, 0.8333, 0.2429], ["H", 1.0, 0.3333, 0.2429], ["O", 0.4613, 0.7999, 0.7368], ["O", 0.9974, 0.2114, 0.7234], ["O", 0.9314, 0.9127, 0.8715], ["Ge", 0.291, 0.4156, 0.795], ["Ge", 0.1273, 0.3052, 0.9291], ["Ge", 0.0109, 0.3558, 0.8043], ["Ge", 0.3334, 0.6428, 0.7505], ["O", 0.1833, 0.8587, 0.9627], ["O", 0.3922, 0.5507, 0.7707], ["O", 0.8103, 0.4482, 0.75], ["Ge", 0.6163, 0.8183, 0.6547], ["Ge", 0.5219, 0.1734, 0.9057], ["O", 0.6709, 0.8706, 0.8639], ["Ge", 0.5101, 0.5347, 0.8649], ["O", 0.8786, 0.9704, 0.638], ["O", 0.2088, 0.3115, 0.6033], ["O", 0.56, 0.4506, 0.7305], ["Ge", 0.5068, 0.2657, 0.6275], ["Ge", 0.325, 0.1357, 0.7897], ["N", 0.9627, 0.9638, 0.6906], ["O", 0.2586, 0.2709, 0.7338], ["O", 0.3684, 0.0119, 0.9187], ["O", 0.1811, 0.0924, 0.6438], ["N", 0.3206, 0.1679, 0.9611], ["O", 0.4531, 0.4647, 0.8142], ["Ge", 0.5839, 0.9027, 0.7127], ["O", 0.8284, 0.8491, 0.9171], ["O", 0.9329, 0.6558, 0.8613], ["O", 0.6701, 0.1703, 0.9166], ["N", 0.1592, 0.7883, 0.8189], ["O", 0.5743, 0.7822, 0.6888], ["O", 0.2428, 0.9722, 0.7737], ["Ge", 0.9529, 0.8118, 0.7094], ["O", 0.3375, 0.9542, 0.6477], ["Ge", 0.985, 0.9932, 0.9039], ["Ge", 0.8337, 0.5183, 0.6182], ["O", 0.9729, 0.9524, 0.9639], ["O", 0.8156, 0.6514, 0.9611], ["O", 0.1078, 0.4469, 0.9198], ["O", 0.1576, 0.6357, 0.6566], ["N", 0.372, 0.1032, 0.8239], ["O", 0.2236, 0.516, 0.7261], ["Ge", 0.4899, 0.7983, 0.8629], ["Ge", 0.684, 0.171, 0.9516], ["O", 0.9854, 0.199, 0.6578], ["Ge", 0.7263, 0.4785, 0.7225], ["N", 0.0012, 0.538, 0.9627], ["O", 0.6948, 0.7222, 0.6448], ["O", 0.7084, 0.3492, 0.962], ["Ge", 0.8472, 0.5137, 0.9468], ["Ge", 0.1523, 0.5949, 0.9409], ["Ge", 0.2306, 0.0061, 0.9439], ["O", 0.2407, 0.2329, 0.7931], ["O", 0.2599, 0.6165, 0.6003], ["O", 0.7084, 0.3459, 0.6999], ["O", 0.9761, 0.9212, 0.5991], ["O", 0.5243, 0.0504, 0.9648], ["N", 0.9592, 0.5014, 0.806], ["O", 0.4459, 0.7858, 0.6401], ["O", 0.2012, 0.8619, 0.6007], ["Ge", 0.4981, 0.9766, 0.6354], ["Ge", 0.3102, 0.9236, 0.8367], ["O", 0.6349, 0.6268, 0.8913], ["O", 0.2412, 0.9017, 0.8695], ["Ge", 0.6293, 0.5178, 0.814], ["O", 0.5641, 0.1921, 0.6537], ["O", 0.06, 0.7473, 0.6965], ["O", 0.4973, 0.4746, 0.962], ["Ge", 0.2943, 0.8521, 0.8983], ["O", 0.7472, 0.9855, 0.7279], ["Ge", 0.0015, 0.5998, 0.8886], ["O", 0.8102, 0.6514, 0.6024], ["Ge", 0.7553, 0.7768, 0.8722], ["Ge", 0.0327, 0.6214, 0.835], ["Ge", 0.8814, 0.5515, 0.7787], ["O", 0.6867, 0.8426, 0.6004], ["O", 0.3015, 0.6523, 0.9603], ["O", 0.524, 0.318, 0.919], ["O", 0.5472, 0.0303, 0.7001], ["O", 0.1268, 0.29, 0.9636], ["O", 0.1287, 0.983, 0.9149], ["Ge", 0.8386, 0.1118, 0.6348], ["Ge", 0.9195, 0.0288, 0.7213], ["O", 0.1197, 0.3642, 0.7721], ["Ge", 0.3561, 0.4197, 0.6223], ["O", 0.0081, 0.7141, 0.7657], ["O", 0.7544, 0.5958, 0.7898], ["O", 0.797, 0.6489, 0.7106], ["O", 0.441, 0.8746, 0.8375], ["Ge", 0.1992, 0.9542, 0.6286], ["O", 0.8778, 0.1988, 0.8092], ["N", 0.1435, 0.7062, 0.9131], ["O", 0.8543, 0.5122, 0.9113], ["O", 0.5227, 0.1611, 0.871], ["O", 0.3134, 0.5062, 0.6471], ["O", 0.6679, 0.8087, 0.9642], ["O", 0.4332, 0.3537, 0.8649], ["O", 0.4136, 0.1807, 0.7063], ["O", 0.6671, 0.6369, 0.8423], ["Ge", 0.0273, 0.061, 0.6597], ["O", 0.9551, 0.9072, 0.7392], ["O", 0.0394, 0.821, 0.6444], ["O", 0.0801, 0.5469, 0.8626], ["O", 0.3758, 0.1577, 0.6046], ["O", 0.6686, 0.3631, 0.6078], ["O", 0.5353, 0.0316, 0.6026], ["O", 0.4423, 0.8374, 0.8942], ["Ge", 0.8151, 0.8162, 0.9516], ["O", 0.4418, 0.3572, 0.6444], ["Ge", 0.8124, 0.8138, 0.6159], ["Ge", 0.4056, 0.3298, 0.9419], ["Ge", 0.5593, 0.188, 0.6906], ["O", 0.9669, 0.5087, 0.603], ["O", 0.4573, 0.2315, 0.7658], ["Ge", 0.4858, 0.2503, 0.8457], ["Ge", 0.1498, 0.3424, 0.7379], ["O", 0.1845, 0.4372, 0.8189], ["O", 0.6342, 0.3725, 0.8277], ["O", 0.4967, 0.5223, 0.6013], ["O", 0.4085, 0.6133, 0.8609], ["O", 0.8613, 0.1917, 0.6045], ["O", 0.0037, 0.1561, 0.9104], ["O", 0.2937, 0.3415, 0.9182], ["Ge", 0.4202, 0.2819, 0.7344], ["Ge", 0.1697, 0.7956, 0.782], ["N", 0.6659, 0.0051, 0.6499], ["Ge", 0.0336, 0.6844, 0.6629], ["Ge", 0.2768, 0.631, 0.6345], ["O", 0.2523, 0.7035, 0.7724], ["O", 0.8276, 0.169, 0.9635], ["O", 0.865, 0.5437, 0.6529]]}, "definitions": "The barrier for holes is the channel's valence edge less the insulator's, and that for electrons is the insulator's conduction edge less the channel's. By our own rule, the glass's valence edge passes over one filled level for every 20 anions, which in oxides usually puts it 0.2 to 0.7 eV under the highest, and with nitrogen can put it further. Its conduction edge passes over up to as many empty levels that are spread over fewer than ten atoms.", "run_times": ["r²SCAN and HSE06 on the channel's crystal (4 atoms): 11 s on 16 vCPUs (Intel Xeon).", "melt, quench and vibrations of the glass with PET-MAD, 6 runs (116 atoms): 1,190 to 2,680 s each on 4 vCPUs (AMD EPYC, Intel Xeon).", "r²SCAN relaxation of the glass in the DFT code, 6 runs (116 atoms): 173 to 667 s each on 16 vCPUs (AMD EPYC).", "levels of the glass in the DFT code, once with HSE06 and twice with dielectric-dependent PBE0, 6 runs (116 atoms): 464 to 934 s each on 16 vCPUs (AMD EPYC).", "melt and quench of the insulator on the channel with PET-MAD, 10 runs (299 atoms): 878 to 6,453 s each on 16 vCPUs (AMD EPYC, Intel Xeon).", "r²SCAN relaxation of the stack in the DFT code, 10 runs (389 atoms): 375 to 1,985 s each on 16 vCPUs (AMD EPYC, Intel Xeon)."]}